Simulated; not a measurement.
{"formula": "La2SnSi", "space_group": "Amm2", "property": "relaxed structure and formation energy", "method": {"name": "r²SCAN", "program": "dft", "known_error": "On alloys and other crystals with few anions or none in our tests, it missed measured formation enthalpies by 0.05 eV per atom and volumes by 1.5% on average. Its competing phases and elements may have used any of our builds. Put on one zero, their energies agreed within 0.13 meV per atom in nine of ten, but about one magnetic run in fifty ended in another state."}, "notes": ["A learned potential took the relaxation's first steps, and DFT finished it. No distortion of lower symmetry was looked for, except any that an order of spins or orbitals brings, so the crystal may be unstable against one.", "The values with spin–orbit coupling rest on a further run, with no atom moved and the spins started along c. All the others leave it out.", "The hull is built from a list of measured and predicted phases of these elements, in the same method. Most of those were relaxed by a learned potential and then loosely by DFT, which in a few left the potential's cell as it was.", "The states at the Fermi level are averaged over about 0.1 eV.", "A label such as La1 counts that element's sites, in the structure's order.", "The formation energy is relative to double hcp La, grey Sn and diamond Si.", "Our list of phases has no other structure of this formula, so none was compared.", "r²SCAN puts grey tin, the reference for Sn, about 0.1 eV per atom too far below white tin, the metal (against the real difference in Mehl et al., arXiv:2010.07168). So a metal's formation energy can be about 0.1 eV too high for each Sn atom, as our fit to measured intermetallics also finds, with a wide scatter. That changes its energy above the hull only where elemental Sn is a competing phase."], "caution": "Some of these results are doubtful; see the notes after them.", "values": {"formation_energy_eV_per_atom": -0.827, "energy_above_hull_meV_per_atom": 38, "cohesive_energy_eV_per_atom": 4.77, "band_gap_eV": 0.0, "states_at_fermi_level_per_eV_per_atom": 0.71, "unenhanced_sommerfeld_coefficient_mJ_per_K2_per_mol_of_atoms": 1.66, "density_g_per_cm3": 6.07, "volume_Å3_per_atom": 29.04, "magnetic_order": "ferromagnetic", "kind_of_order_is_decided_in_this_method": false, "net_moment_μB_per_formula_unit": 0.15, "formation_energy_with_spin_orbit_eV_per_atom": -0.829, "band_gap_with_spin_orbit_eV": 0.0, "dimensions_of_bonding": 3, "is_polar": true, "nearest_neighbours_Å": {"Si–Si": 2.52, "Sn–Sn": 2.87, "La–Si": 3.15, "La–Sn": 3.23}, "neighbours": {"La1": "4 Sn at 3.23 Å, 4 Si at 3.32 Å and 5 La (1 at 3.65, 2 at 3.72 and 2 at 4.17 Å)", "La2": "4 Si at 3.15 Å, 2 Sn at 3.29 Å and 9 La (1 at 3.65 and 8 at 4.17 to 4.26 Å)", "La3": "4 Si at 3.30 Å, 4 Sn at 3.50 Å and 4 La (2 at 3.72 and 2 at 3.84 Å)", "La4": "2 Si at 3.24 Å, 4 Sn at 3.35 Å and 2 La at 3.84 Å", "Sn": "1 Sn at 2.87 Å, 1 Si at 2.93 Å and 7 La at 3.23 to 3.50 Å", "Si": "1 Si at 2.52 Å, 1 Sn at 2.93 Å and 7 La at 3.15 to 3.32 Å"}, "lowest_mixture_of_other_formulas": [{"formula": "La5Sn4", "space_group": "Pnma", "share_of_atoms": 0.562, "formation_energy_eV_per_atom": -0.928, "structure_is_from": "the Materials Project"}, {"formula": "La3Si4", "space_group": "Immm", "share_of_atoms": 0.438, "formation_energy_eV_per_atom": -0.783, "structure_is_from": "Alexandria"}], "energy_above_that_mixture_meV_per_atom": 38}, "structure": {"cell": {"a": 6.955, "b": 4.709, "c": 14.188}, "sites": [["La", "2a", 0, 0, 0], ["La", "2a", 0, 0, 0.2575], ["La", "2b", 0.5, 0, 0.0922], ["La", "2b", 0.5, 0, 0.8059], ["Sn", "4c", 0.2935, 0, 0.4398], ["Si", "4c", 0.1809, 0, 0.639]], "relaxed_in": "r²SCAN", "before_relaxation": {"source": "a calculated one from the Alexandria database", "space_group": "Amm2", "cell": {"a": 6.938, "b": 4.683, "c": 14.199}, "sites": [["La", "2a", 0, 0, 0], ["La", "2a", 0, 0, 0.2567], ["La", "2b", 0.5, 0, 0.0921], ["La", "2b", 0.5, 0, 0.8039], ["Sn", "4c", 0.2923, 0, 0.4389], ["Si", "4c", 0.1819, 0, 0.6384]]}}, "notes_on_the_results": {"notes": ["The magnetic order is undecided, since the lowest states are too close to rank with confidence. DFT often gives a metal weak moments that the real one lacks, so this one's may not be real.", "Its states at the Fermi level have no value with spin–orbit coupling, since the ground state and the further runs with it and without it don't all have the same net moment, which may or may not be the coupling's doing."]}, "run_times": {"relaxation_and_ground_state": ["The learned potential PET-MAD, first guess at the structure, which DFT may not use (8 atoms): 14 s on 4 vCPUs (Intel Xeon).", "r²SCAN single point, 13 runs (8 atoms): from 13 s (144 k-points, light settings) to 83 s (144 k-points, spin-polarised, light settings) on 4 vCPUs (AMD EPYC), summing to 10 min.", "r²SCAN single point, 2 runs (8 atoms, 384 k-points, spin-polarised): 45 to 46 s each on 16 vCPUs (AMD EPYC).", "r²SCAN relaxation (8 atoms, 160 k-points, 6 steps): 16 s on 16 vCPUs (AMD EPYC).", "r²SCAN single point with band energies (8 atoms, 384 k-points, bands at 190 k-points, spin-polarised): 59 s on 16 vCPUs (AMD EPYC).", "r²SCAN single point with density of states, 2 runs (8 atoms, 72 k-points, 576-point k-mesh for the density of states, spin-polarised): 24 to 25 s each on 16 vCPUs (AMD EPYC).", "r²SCAN+SOC single point with density of states (8 atoms, 72 k-points, 576-point k-mesh for the density of states): 61 s on 16 vCPUs (AMD EPYC).", "Together these used 1.9 vCPU-hours."]}}